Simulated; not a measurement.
{"formula": "SbTeCl", "space_group": "P6_3mc", "property": "effective masses", "method": {"name": "r²SCAN+rVV10 without spin–orbit coupling or phonons, as the bare bands' conductivity masses, averaged over each edge's carriers at 300 K", "program": "The DFT code and BoltzTraP2 26.3.1", "known_error": "In our tests against HSE06 with spin–orbit coupling, r²SCAN's mean masses were 8% off for the electrons of 12 semiconductors and 13% off for the holes of nine, which were mostly too light."}, "notes": ["A carrier's mass is the harmonic mean over directions.", "The distance to the next band is the least at one k-point, among the states within 0.1 eV of the edge.", "Spin–orbit coupling on its heavy atoms can change the masses markedly.", "The remaining notes are on the crystal's structure and ground state.", "The gap in r²SCAN+rVV10 is typically 20 to 30% too narrow, by our tests.", "With spin–orbit coupling a gap in r²SCAN+rVV10 is usually too narrow, so it needn't be nearer the real one than the gap without."], "values": {"electron_mass_mₑ": 0.21, "electron_masses_by_direction_mₑ": {"in the ab plane": 0.15, "along c": 0.68}, "electron_density_of_states_mass_mₑ": 0.24, "effective_density_of_conduction_states_at_300_K_per_cm3": 2.9e+18, "conduction_bottom_at": "Γ", "distance_to_the_next_conduction_band_eV": 0.26, "hole_mass_mₑ": 0.7, "hole_masses_by_direction_mₑ": {"in the ab plane": 1.2, "along c": 0.4}, "hole_density_of_states_mass_mₑ": 0.96, "effective_density_of_valence_states_at_300_K_per_cm3": 2.3e+19, "valence_top_at": "Γ", "distance_to_the_next_valence_band_eV": 0.82}, "structure": {"cell": {"a": 4.148, "c": 12.564}, "sites": [["Sb", "2b", "1/3", "2/3", 0], ["Te", "2b", "1/3", "2/3", 0.3634], ["Cl", "2a", 0, 0, 0.1337]], "relaxed_in": "r²SCAN+rVV10", "starting_structure": "a calculated one from the Alexandria database"}, "ground_state": {"method": "r²SCAN+rVV10", "program": "dft", "energy_above_hull_meV_per_atom": 4, "magnetic_order": "none"}, "run_times": {"this_property": ["r²SCAN+rVV10 single point with band energies, 4 runs (6 atoms, 72 k-points): from 11 s (bands at 26 k-points) to 17 s (bands at 94 k-points) on 4 vCPUs (Intel Xeon), summing to 56 s.", "r²SCAN+rVV10 single point with band energies, 2 runs (6 atoms, 72 k-points, bands at 320 k-points): 10 to 16 s each on 16 vCPUs (Intel Xeon).", "BoltzTraP2, band interpolation and Boltzmann transport (6 atoms, 4 bands, 225 irreducible k-points): 23 s on 4 vCPUs (AMD EPYC).", "Together these used 12 vCPU-minutes."]}}